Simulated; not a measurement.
{"formula": "C6H8CdN10S2", "space_group": "P2_1/c", "property": "refractive index and optical absorption", "method": {"name": "r²SCAN+rVV10 by independent particles, moved to HSE06's gap, without excitons, local fields, phonons or spin–orbit coupling", "program": "dft", "known_error": "In our tests on 54 crystals with direct gaps over 1.2 eV, it missed the refractive index measured below the gap by 3% on average, while Abbe numbers were about a quarter too high, and absorption near the edge was often only half the measured."}, "notes": ["Local fields would lower the index and the absorption most for light polarised perpendicular to its chains.", "The remaining notes are on the crystal's structure and ground state.", "The gap in r²SCAN+rVV10 is typically 20 to 30% too narrow, by our tests."], "values": {"refractive_index_at_long_wavelengths": 1.81, "electronic_permittivity": 3.28, "refractive_index_at_589_nm": 1.85, "refractive_index_at_589_nm_by_polarisation": {"perpendicular to the ab plane": 1.66, "along a": 1.83, "along b": 2.03}, "birefringence_at_long_wavelengths": 0.345, "birefringence_at_589_nm": 0.378, "abbe_number": 30, "onset_of_direct_absorption_at_1_per_μm_eV": 5.43, "onset_above_band_gap_eV": 0.07, "onset_of_direct_absorption_at_10_per_μm_eV": 5.49, "direct_absorption_at_589_nm_per_μm": 0, "efficiency_of_an_ideal_solar_cell_0.5_μm_thick_by_direct_absorption_percent": 0.0}, "structure": {"cell": {"a": 9.78, "b": 5.633, "c": 13.561, "beta": 124.57}, "sites": [["Cd", "2a", 0, 0, 0], ["C", "4e", 0.0687, 0.0034, 0.6451], ["C", "4e", 0.3529, 0.2142, 0.5815], ["C", "4e", 0.481, 0.0093, 0.8789], ["N", "4e", 0.1056, 0.6748, 0.1207], ["N", "4e", 0.2722, 0.0876, 0.0661], ["N", "4e", 0.3723, 0.5996, 0.8637], ["N", "4e", 0.377, 0.6007, 0.5905], ["N", "4e", 0.4914, 0.7322, 0.3843], ["H", "4e", 0.3318, 0.6469, 0.9157], ["H", "4e", 0.3085, 0.0339, 0.5719], ["H", "4e", 0.371, 0.1087, 0.8535], ["H", "4e", 0.2738, -0.1189, 0.2766], ["S", "4e", 0.0245, 0.2512, 0.1843]], "relaxed_in": "r²SCAN+rVV10", "starting_structure": "a measured one from the Crystallography Open Database"}, "ground_state": {"method": "r²SCAN+rVV10", "program": "dft", "energy_above_hull_meV_per_atom": 287, "magnetic_order": "none"}, "notes_on_the_results": {"notes": ["Every transition is moved up by 0.89 eV, which makes the least direct gap 5.37 eV, as in HSE06. That is also its band gap, to within 0.02 eV.", "The transition across r²SCAN+rVV10's least direct gap, at Γ, is forbidden or nearly so: its Kane energy 2|p|²/m is under 0.01 eV. The first transition at that point whose mean Kane energy is 1 eV or more lies 0.57 eV higher.", "Some polarisation reaches 1 per μm at 5.42 eV, and at 5.51 eV all of them do, a spread of 0.09 eV. The first polarisation lies along b and the last at 24° from c, 90° apart.", "Up to 12 eV, the mean ε₂, smoothed, has peaks of 4.7 at 6.2 eV, 4.9 at 6.8 eV, 4.8 at 7.7 eV and 2.4 at 10.8 eV.", "The onsets share the error of HSE06's gap. In our tests on crystals other than halides to which it gave 4 to 6 eV, HSE06 missed 14 measured band gaps by 0.4 eV on average, nearly always too narrow, and 28 edges of absorption by as much, either way.", "The remaining notes are on the crystal's structure and ground state.", "Its volume ends 7% smaller than in the measured structure from which it began. The calculation leaves out thermal and zero-point expansion."]}, "run_times": {"this_property": ["HSE06 single point with band energies (54 atoms, 12 k-points, bands at 11 k-points): 82 s on 16 vCPUs (AMD EPYC).", "r²SCAN+rVV10 single point with independent-particle optics, 2 runs (54 atoms, 32 k-points): 27 s (1 k-point for the optics, 86 empty bands) and 14 min (141 empty bands) on 16 vCPUs (AMD EPYC).", "Together these used 4.3 vCPU-hours."]}}